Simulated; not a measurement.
{"formula": "LuFeC2", "space_group": "Amm2", "property": "electric field gradients and quadrupole couplings", "method": {"name": "r²SCAN", "program": "dft", "known_error": "In our tests on 74 crystals, none a known magnet or with a U, 83 quadrupole couplings lay typically 10% from the measured ones, but small ones can be far off, and in four salts with nearly degenerate d orbitals Fe's Mössbauer splittings were mostly 1.6 to 3 times too large."}, "notes": ["The gradients are for atoms at rest. Vzz is the tensor's principal value of largest size. A coupling is the size of eQVzz/h, for the isotope's tabulated quadrupole moment Q (Stone, IAEA, INDC(NDS)-0833, 2021).", "Spin–orbit coupling is left out, which can move the gradients at and beside Lu. In our tests it moved some heavy elements' by next to nothing, and Bi's in Bi₂Se₃ by over half.", "The gradients are those of the magnetic state, whose order, uneven filling of the orbitals or slight distortion can give a site a gradient or an asymmetry that the structure's symmetry forbids. Where it makes a site's atoms differ, the largest is given. An NQR line leaves out the hyperfine field of that order, which would split it.", "The remaining notes are on the crystal's structure and ground state.", "r²SCAN puts the magnetic metals Cr, Fe and Co too low in energy beside many of their compounds, so one that has been made can seem unstable, most of all where that element is among its competing phases.", "r²SCAN can give a metal moments that are too large, or that the real one lacks, and can choose the wrong order."], "caution": "Some of these results are doubtful; see the notes after them.", "structure": {"cell": {"a": 3.462, "b": 4.506, "c": 5.921}, "sites": [["Lu", "2a", 0, 0, 0], ["Fe", "2b", 0.5, 0, 0.3989], ["C", "4e", 0.5, 0.1562, 0.7081]], "relaxed_in": "r²SCAN", "starting_structure": "a calculated one from the Materials Project"}, "values": {"sites": {"Lu": {"Vzz_1e21_V_per_m2": 1.26, "asymmetry": 0.17, "Vzz_axis": "along a", "isotope": "175Lu", "quadrupole_coupling_size_MHz": 106, "highest_NQR_line_MHz": 22.7}, "Fe": {"Vzz_1e21_V_per_m2": 7.0, "asymmetry": 0.89}, "C": {"Vzz_1e21_V_per_m2": 2.07, "asymmetry": 0.78}}}, "ground_state": {"method": "r²SCAN", "program": "dft", "energy_above_hull_meV_per_atom": 48, "magnetic_order": "ferromagnetic", "kind_of_order_is_decided_in_this_method": false}, "notes_on_the_results": {"notes": ["At Fe and C, a coarser mesh of k-points may change the gradient by up to a quarter, or by 0.04 × 10²¹ V/m² where it is small.", "Where the asymmetry is near 1, Vzz's sign and axis say little.", "The remaining notes are on the crystal's structure and ground state.", "The magnetic order is undecided, since the lowest states are too close to rank with confidence."]}, "run_times": {"this_property": ["r²SCAN single point with electric field gradients, 2 runs (4 atoms, spin-polarised): 2.2 min (8,424 k-points) and 3.7 min (21,250 k-points) on 16 vCPUs (AMD EPYC)."]}}